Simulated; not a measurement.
{"material": "KTaO₃/K₀.₅Na₀.₅Ta₀.₇₅Nb₀.₂₅O₃ on SrTiO₃(001)", "family": "junctions of perovskite oxides", "design": {"substrate": "SrTiO3", "face": "001", "first": "KTaO3", "second": "K0.5Na0.5Ta0.75Nb0.25O3"}, "junction": "KTaO₃/K₀.₅Na₀.₅Ta₀.₇₅Nb₀.₂₅O₃ on SrTiO₃(001)", "structure": "perovskite", "substrate": "SrTiO₃", "face": "(001)", "method": {"program": "dft", "version": "0.2.0 for most permittivities and relaxations of superlattices", "settings": "PAW at 520 eV. Each layer is relaxed in r²SCAN as a strained bulk crystal. Its band edges are those of a dielectric-dependent hybrid, which is PBE0 with its share of exact exchange set once to the inverse of the layer's electronic permittivity in r²SCAN. r²SCAN adds the shifts from a finer k-mesh and from spin–orbit coupling. The potentials at the atoms of an r²SCAN superlattice line up the two layers, whose middles are held while the interfaces relax, and the barriers are the mean of its two interfaces'."}, "check_against_measurements": {"summary": "The barrier for holes was compared with five measured junctions (Schafranek et al., 2011; Treske et al., 2015; Baniecki et al., 2017; Kim et al., 2019; Hoffmann et al., 2026), which are too few for a verdict. Two of the five are photoemission values that their authors think 0.3 and 0.4 eV too small, and two more junctions were left out since laboratories disagree. Its mean error was 0.58 eV in a value, more than the measured values' mean size of 0.34 eV, and 0.43 eV in a change between two junctions, which beats predicting no change (0.73 eV) only through one of the five. Two barriers calculated as 1.1 eV were measured as 0.16 and 0.30 eV, and one calculated as −0.54 eV as 0.15 eV. HSE06, which hadn't been chosen beforehand, did better on the same five, with 0.37 eV in a value and 0.16 eV in a change. The barrier for electrons did worse than predicting no change, with a mean error of 1.2 eV on six junctions, whose values were derived from valence offsets and gaps, or from tunnelling fits that their authors call underestimates (Kim et al., 2017 and 2019; Cho et al., 2021). Alloys and the gaps are unchecked.", "properties": {"barrier for holes": {"bar": "missed, with too few cases, an error in a change of 0.43 eV, against a bar of 0.35 and 0.73 for predicting no change, and an error in a value of 0.58 eV, against a bar of 0.17", "least_change_taken_as_resolved": "0.75 eV"}}, "failed": {"barrier for electrons": "an error in a change of 0.83 eV, against a bar of 0.13 and 0.27 for predicting no change"}}, "warnings": "An alloy is one small ordered cell, the interfaces are undoped, and the atoms don't vibrate. Whether a layer could be grown, or would relax its strain, separate or take another structure, is untested. Each bulk layer keeps a centre of inversion, so a ferroelectric is calculated unpolarised. The superlattice's free planes can polarise. In five junctions with a titanate, barring their moves in the plane changed the r²SCAN line-up by up to 0.05 eV. Relaxed in the DFT code's r²SCAN, eleven alloys' lattice constants lay from 0.1% below to 0.8% above the interpolated ones, so an alloy's strains can be out by that much. Two B cations in equal amounts are in rock-salt order, whose gap may be far from a random alloy's. The layers share an AO plane at one interface and a BO₂ plane at the other, and the barriers are the mean of the two. Those planes leave no charge even where the cations' valences differ, so any electron gas is left out.", "definitions": "The barrier for electrons is the second layer's conduction edge less the first's, and that for holes is the first's valence edge less the second's. Of the four methods, the last is the result, and the only one that the check against measurements speaks of. The substrate only sets the lattice in the plane. Strain is positive under tension, against a lattice that in an alloy is interpolated linearly between calculated ones.", "barriers_from_the_first_layer_into_the_second_eV": {"r²SCAN": {"electrons": -0.133, "holes": -0.043}, "HSE06": {"electrons": -0.149, "holes": -0.057}, "dielectric-dependent hybrid": {"electrons": -0.158, "holes": -0.083}, "that hybrid with spin–orbit coupling": {"electrons": -0.063, "holes": -0.078}}, "calculated_alignment": "between straddling and staggered, as one barrier is under 0.1 eV", "layers": [{"material": "KTaO₃", "is_an_ordered_model_of_an_alloy": false, "strains_along_the_cell_vectors_in_the_plane_percent": [-2.11, -2.11], "principal_strains_in_the_plane_percent": [-2.11, -2.11], "strain_along_the_growth_percent": 0.8, "mean_bonds_A": {"Ta–O": 1.972}, "mean_B_O_B_angles_degrees": {"in the plane": 179.8, "across the plane": 180.0}, "electronic_permittivity_r2scan": 4.86, "share_of_exact_exchange": 0.206, "orbitals_of_the_edges_r2scan": {"valence": {"O 2p": 0.999}, "conduction": {"Ta 5d": 1.0}}, "gap_eV": {"r²SCAN": 2.68, "HSE06": 3.64, "dielectric-dependent hybrid": 3.999, "that hybrid with spin–orbit coupling": 3.854}, "structure_before_relaxing_A": {"symbols": ["O", "O", "O", "O", "O", "O", "O", "O", "O", "O", "O", "O", "Ta", "Ta", "Ta", "Ta", "K", "K", "K", "K"], "cell": [[5.524, 0.0, 0.0], [0.0, 5.524, 0.0], [0.0, 0.0, 8.082705]], "positions": [[1.2429, 1.5191, -0.202078], [4.0049, 1.2429, 0.202078], [1.5191, 4.2811, -0.202078], [4.2811, 4.0049, 0.202078], [0.276186, 0.0, 2.020676], [2.485814, 2.762, 2.020676], [1.2429, 1.5191, 4.24343], [4.0049, 1.2429, 3.839274], [1.5191, 4.2811, 4.24343], [4.2811, 4.0049, 3.839274], [-0.276186, 0.0, 6.062029], [3.038186, 2.762, 6.062029], [0.0, 0.0, 0.0], [2.762, 2.762, 0.0], [0.0, 0.0, 4.041352], [2.762, 2.762, 4.041352], [2.762, 0.0, 2.020676], [0.0, 2.762, 2.020676], [2.762, 0.0, 6.062029], [0.0, 2.762, 6.062029]]}, "structure_after_relaxing_A": {"symbols": ["O", "O", "O", "O", "O", "O", "O", "O", "O", "O", "O", "O", "Ta", "Ta", "Ta", "Ta", "K", "K", "K", "K"], "cell": [[5.524, 0.0, 0.0], [0.0, 5.524, 0.0], [0.0, 0.0, 8.043456]], "positions": [[1.378832, 1.383162, 8.042561], [4.140832, 1.378838, 0.000896], [1.383168, 4.145162, 8.042561], [4.145168, 4.140838, 0.000896], [0.00083, 0.000186, 2.010864], [2.76117, 2.762186, 2.010864], [1.378832, 1.383162, 4.022624], [4.140832, 1.378838, 4.020832], [1.383168, 4.145162, 4.022624], [4.145168, 4.140838, 4.020832], [5.52317, -0.000186, 6.032592], [2.76283, 2.761814, 6.032592], [0.0, 0.0, -0.0], [2.762, 2.762, -0.0], [0.0, 0.0, 4.021728], [2.762, 2.762, 4.021728], [2.761977, -3e-06, 2.010864], [2.3e-05, 2.761997, 2.010864], [2.762023, 3e-06, 6.032592], [-2.3e-05, 2.762003, 6.032592]]}}, {"material": "K₀.₅Na₀.₅Ta₀.₇₅Nb₀.₂₅O₃", "is_an_ordered_model_of_an_alloy": true, "strains_along_the_cell_vectors_in_the_plane_percent": [-0.79, -0.79], "principal_strains_in_the_plane_percent": [-0.79, -0.79], "strain_along_the_growth_percent": 1.38, "mean_bonds_A": {"Ta–O": 1.974, "Nb–O": 1.976}, "mean_B_O_B_angles_degrees": {"in the plane": 168.0, "across the plane": 179.9}, "electronic_permittivity_r2scan": 4.96, "share_of_exact_exchange": 0.201, "orbitals_of_the_edges_r2scan": {"valence": {"O 2p": 0.999}, "conduction": {"Ta 5d": 0.432, "Nb 4d": 0.562}}, "gap_eV": {"r²SCAN": 2.505, "HSE06": 3.434, "dielectric-dependent hybrid": 3.758, "that hybrid with spin–orbit coupling": 3.713}, "structure_before_relaxing_A": {"symbols": ["O", "O", "O", "O", "O", "O", "O", "O", "O", "O", "O", "O", "Ta", "Ta", "Ta", "Nb", "K", "Na", "K", "Na"], "cell": [[5.524, 0.0, 0.0], [0.0, 5.524, 0.0], [0.0, 0.0, 7.911571]], "positions": [[1.2429, 1.5191, -0.197798], [4.0049, 1.2429, 0.197798], [1.5191, 4.2811, -0.197798], [4.2811, 4.0049, 0.197798], [0.276188, 0.0, 1.977893], [2.485812, 2.762, 1.977893], [1.5191, 1.2429, 4.153583], [4.2811, 1.5191, 3.757988], [1.2429, 4.0049, 4.153583], [4.0049, 4.2811, 3.757988], [-0.276188, 0.0, 5.933678], [3.038188, 2.762, 5.933678], [0.0, 0.0, 0.0], [2.762, 2.762, 0.0], [0.0, 0.0, 3.955786], [2.762, 2.762, 3.955786], [2.762, 0.0, 1.977893], [0.0, 2.762, 1.977893], [2.762, 0.0, 5.933678], [0.0, 2.762, 5.933678]]}, "structure_after_relaxing_A": {"symbols": ["O", "O", "O", "O", "O", "O", "O", "O", "O", "O", "O", "O", "Ta", "Ta", "Ta", "Nb", "K", "Na", "K", "Na"], "cell": [[5.524, 0.0, 0.0], [0.0, 5.524, 0.0], [6.1e-05, 0.000386, 7.982487]], "positions": [[1.224285, 1.537472, 7.981196], [4.014264, 1.251615, 0.000173], [1.509798, 4.272771, 7.982314], [4.299777, 3.986914, 0.001292], [0.000595, 0.000925, 1.996644], [2.760901, 2.761538, 1.99355], [1.514897, 1.247687, 3.992206], [4.30604, 1.543317, 3.991031], [1.218021, 3.981069, 3.991456], [4.009164, 4.276699, 3.990282], [5.523467, -0.000538, 5.985843], [2.763161, 2.762848, 5.988937], [-0.0, -0.0, -0.0], [2.762, 2.762, -0.0], [3.1e-05, 0.000193, 3.991244], [2.762031, 2.762193, 3.991244], [2.76189, -1.6e-05, 1.997167], [3.1e-05, 2.761714, 2.000427], [2.762171, 0.000402, 5.98532], [3e-05, 2.762672, 5.98206]]}}], "superlattice": {"thicknesses_A": {"K₀.₅Na₀.₅Ta₀.₇₅Nb₀.₂₅O₃": 22.0, "KTaO₃": 26.1}, "atoms_held": [1, 3, 6, 8, 11, 14, 17, 20, 23, 26, 29, 31, 34, 36, 39, 42, 45, 48, 51, 53, 56, 59, 63, 66, 70, 73, 76, 79, 82, 85, 89, 92, 95, 98, 102, 105, 108, 111, 115, 118], "structure_before_relaxing_A": {"symbols": ["O", "O", "O", "O", "O", "O", "O", "O", "O", "O", "O", "O", "O", "O", "O", "O", "O", "O", "O", "O", "O", "O", "O", "O", "O", "O", "O", "O", "O", "O", "O", "O", "O", "Ta", "Ta", "Ta", "Ta", "Ta", "Ta", "Ta", "Ta", "Nb", "Nb", "Nb", "K", "K", "K", "Na", "Na", "Na", "K", "K", "Na", "Na", "Na", "O", "O", "O", "O", "O", "O", "O", "O", "O", "O", "O", "O", "O", "O", "O", "O", "O", "O", "O", "O", "O", "O", "O", "O", "O", "O", "O", "O", "O", "O", "O", "O", "O", "O", "O", "O", "O", "O", "O", "Ta", "Ta", "Ta", "Ta", "Ta", "Ta", "Ta", "Ta", "Ta", "Ta", "Ta", "Ta", "Ta", "K", "K", "K", "K", "K", "K", "K", "K", "K", "K", "K", "K", "K"], "cell": [[5.524, 0.0, 0.0], [0.0, 5.524, 0.0], [0.000168, 0.001062, 48.093071]], "positions": [[1.224392, 1.538147, 48.09178], [1.224285, 1.537472, 7.981196], [1.224346, 1.537858, 15.963683], [4.014325, 1.252001, 7.98266], [4.014386, 1.252387, 15.965147], [1.509904, 4.273446, 48.092898], [1.509798, 4.272771, 7.982314], [1.509859, 4.273157, 15.964801], [4.299838, 3.9873, 7.983779], [4.299899, 3.987686, 15.966266], [0.000595, 0.000925, 1.996644], [0.000656, 0.001311, 9.979131], [0.000717, 0.001697, 17.961618], [2.760901, 2.761538, 1.99355], [2.760962, 2.761924, 9.976037], [2.761023, 2.76231, 17.958524], [1.514897, 1.247687, 3.992206], [1.514958, 1.248073, 11.974693], [1.515019, 1.248459, 19.95718], [4.30604, 1.543317, 3.991031], [4.306101, 1.543703, 11.973518], [4.306162, 1.544089, 19.956005], [1.218021, 3.981069, 3.991456], [1.218082, 3.981455, 11.973943], [1.218143, 3.981841, 19.95643], [4.009164, 4.276699, 3.990282], [4.009225, 4.277085, 11.972769], [4.009286, 4.277471, 19.955256], [5.523467, 5.523462, 5.985843], [5.523528, 5.523848, 13.96833], [2.763161, 2.762848, 5.988937], [2.763222, 2.763234, 13.971424], [2.763283, 2.76362, 21.953911], [-0.0, -0.0, -0.0], [6.1e-05, 0.000386, 7.982487], [0.000122, 0.000772, 15.964974], [2.762061, 2.762386, 7.982487], [2.762122, 2.762772, 15.964974], [3.1e-05, 0.000193, 3.991244], [9.2e-05, 0.000579, 11.973731], [0.000153, 0.000965, 19.956218], [2.762031, 2.762193, 3.991244], [2.762092, 2.762579, 11.973731], [2.762153, 2.762965, 19.956218], [2.76189, 5.523984, 1.997167], [2.761951, 0.00037, 9.979654], [2.762012, 0.000756, 17.962141], [3.1e-05, 2.761714, 2.000427], [9.2e-05, 2.7621, 9.982914], [0.000153, 2.762486, 17.965401], [2.762171, 0.000402, 5.98532], [2.762232, 0.000788, 13.967807], [3e-05, 2.762672, 5.98206], [9.1e-05, 2.763058, 13.964547], [0.000152, 2.763444, 21.947034], [1.379, 1.384223, 23.961808], [1.379, 1.384224, 32.005264], [1.379, 1.384224, 40.04872], [4.141, 1.3799, 23.963599], [4.141, 1.3799, 32.007055], [4.141, 1.3799, 40.050511], [4.140832, 1.378838, 0.000896], [1.383336, 4.146223, 23.961808], [1.383336, 4.146223, 32.005264], [1.383336, 4.146223, 40.04872], [4.145336, 4.141899, 23.963599], [4.145336, 4.141899, 32.007055], [4.145336, 4.141899, 40.050511], [4.145168, 4.140838, 0.000896], [0.000998, 0.001248, 25.973567], [0.000998, 0.001248, 34.017023], [0.000998, 0.001248, 42.060479], [2.761338, 2.763248, 25.973567], [2.761338, 2.763248, 34.017023], [2.761338, 2.763247, 42.060479], [1.379, 1.384224, 27.985327], [1.379, 1.384224, 36.028783], [1.379, 1.384224, 44.072239], [4.141, 1.3799, 27.983535], [4.141, 1.3799, 36.026991], [4.141, 1.3799, 44.070447], [1.383336, 4.146223, 27.985327], [1.383336, 4.146223, 36.028783], [1.383336, 4.146223, 44.072239], [4.145336, 4.141899, 27.983535], [4.145336, 4.141899, 36.026991], [4.145336, 4.141899, 44.070447], [5.523338, 0.000875, 21.951839], [5.523338, 0.000875, 29.995295], [5.523338, 0.000875, 38.038751], [5.523338, 5.524876, 46.082207], [2.762998, 2.762876, 29.995295], [2.762998, 2.762876, 38.038751], [2.762998, 2.762876, 46.082207], [0.000168, 0.001062, 23.962703], [0.000168, 0.001062, 32.006159], [0.000168, 0.001062, 40.049615], [2.762168, 2.763062, 23.962703], [2.762168, 2.763061, 32.006159], [2.762168, 2.763061, 40.049615], [2.762, 2.762, -0.0], [0.000168, 0.001062, 27.984431], [0.000168, 0.001062, 36.027887], [0.000168, 0.001062, 44.071343], [2.762168, 2.763062, 27.984431], [2.762168, 2.763061, 36.027887], [2.762168, 2.763062, 44.071343], [2.762145, 0.001059, 25.973567], [2.762145, 0.001059, 34.017023], [2.762145, 0.001059, 42.060479], [0.000191, 2.763058, 25.973567], [0.000191, 2.763058, 34.017023], [0.000191, 2.763058, 42.060479], [2.762191, 0.001065, 21.951839], [2.762191, 0.001065, 29.995295], [2.762191, 0.001065, 38.038751], [2.762191, 0.001065, 46.082207], [0.000145, 2.763064, 29.995295], [0.000145, 2.763064, 38.038751], [5.524145, 2.763064, 46.082207]]}, "structure_after_relaxing_A": {"symbols": ["O", "O", "O", "O", "O", "O", "O", "O", "O", "O", "O", "O", "O", "O", "O", "O", "O", "O", "O", "O", "O", "O", "O", "O", "O", "O", "O", "O", "O", "O", "O", "O", "O", "Ta", "Ta", "Ta", "Ta", "Ta", "Ta", "Ta", "Ta", "Nb", "Nb", "Nb", "K", "K", "K", "Na", "Na", "Na", "K", "K", "Na", "Na", "Na", "O", "O", "O", "O", "O", "O", "O", "O", "O", "O", "O", "O", "O", "O", "O", "O", "O", "O", "O", "O", "O", "O", "O", "O", "O", "O", "O", "O", "O", "O", "O", "O", "O", "O", "O", "O", "O", "O", "O", "Ta", "Ta", "Ta", "Ta", "Ta", "Ta", "Ta", "Ta", "Ta", "Ta", "Ta", "Ta", "Ta", "K", "K", "K", "K", "K", "K", "K", "K", "K", "K", "K", "K", "K"], "cell": [[5.524, 0.0, 0.0], [0.0, 5.524, 0.0], [0.000168, 0.001062, 48.093071]], "positions": [[1.318259, 1.447184, 48.119915], [1.224285, 1.537472, 7.981196], [1.223976, 1.538624, 15.96558], [4.014325, 1.252001, 7.98266], [4.014003, 1.251765, 15.966812], [1.428741, 4.197149, 48.091727], [1.509798, 4.272771, 7.982314], [1.511015, 4.274096, 15.966563], [4.299838, 3.9873, 7.983779], [4.300896, 3.987112, 15.967332], [-0.000338, 0.000159, 1.998617], [0.000656, 0.001311, 9.979131], [0.001164, 0.001353, 17.964928], [2.759429, 2.765004, 1.994632], [2.760962, 2.761924, 9.976037], [2.761706, 2.762959, 17.962096], [1.517867, 1.244613, 3.990757], [1.514958, 1.248073, 11.974693], [1.51869, 1.245937, 19.963569], [4.30835, 1.546644, 3.988071], [4.306101, 1.543703, 11.973518], [4.309975, 1.547454, 19.961444], [1.21377, 3.977662, 3.992662], [1.218082, 3.981455, 11.973943], [1.215641, 3.9791, 19.962789], [4.006088, 4.279324, 3.989594], [4.009225, 4.277085, 11.972769], [4.007016, 4.280744, 19.962714], [5.522779, 5.52544, 5.985602], [5.523528, 5.523848, 13.96833], [2.763886, 2.762522, 5.988609], [2.763222, 2.763234, 13.971424], [2.763721, 2.763572, 21.959036], [-0.000581, -0.002563, 0.002001], [6.1e-05, 0.000386, 7.982487], [0.000382, 0.000805, 15.966863], [2.762061, 2.762386, 7.982487], [2.762413, 2.7629, 15.96748], [-0.000584, 0.000548, 3.991149], [9.2e-05, 0.000579, 11.973731], [0.000915, 0.001268, 19.961443], [2.761361, 2.762473, 3.990727], [2.762092, 2.762579, 11.973731], [2.762875, 2.763305, 19.962951], [2.761831, 5.525202, 1.983089], [2.761951, 0.00037, 9.979654], [2.76276, 0.001035, 17.965855], [0.001272, 2.76184, 2.022865], [9.2e-05, 2.7621, 9.982914], [0.001148, 2.762584, 17.965921], [2.761271, 0.000518, 5.985119], [2.762232, 0.000788, 13.967807], [-0.00311, 2.762193, 5.984405], [9.1e-05, 2.763058, 13.964547], [0.000843, 2.762981, 21.929316], [1.337477, 1.427448, 23.934662], [1.379, 1.384224, 32.005264], [1.38082, 1.382495, 40.049208], [4.111578, 1.350027, 23.95212], [4.141, 1.3799, 32.007055], [4.142839, 1.382269, 40.049695], [4.097106, 1.340113, 0.001104], [1.415478, 4.178317, 23.95172], [1.383336, 4.146223, 32.005264], [1.381067, 4.144501, 40.048955], [4.18883, 4.10057, 23.935177], [4.145336, 4.141899, 32.007055], [4.143057, 4.144271, 40.049699], [4.197908, 4.090723, 0.024289], [0.001267, 0.001676, 25.967106], [0.000998, 0.001248, 34.017023], [-0.000184, 0.001708, 42.060371], [2.762688, 2.763679, 25.968502], [2.761338, 2.763248, 34.017023], [2.761569, 2.764014, 42.060185], [1.384419, 1.379688, 27.980063], [1.379, 1.384224, 36.028783], [1.383543, 1.380072, 44.0718], [4.146266, 1.384962, 27.980365], [4.141, 1.3799, 36.026991], [4.145337, 1.386046, 44.070275], [1.379136, 4.141967, 27.980907], [1.383336, 4.146223, 36.028783], [1.377517, 4.142393, 44.07061], [4.140994, 4.14725, 27.979558], [4.145336, 4.141899, 36.026991], [4.139452, 4.14833, 44.07214], [5.524769, 0.001793, 21.95512], [5.523808, 0.001264, 29.992871], [5.523338, 0.000875, 38.038751], [5.522975, 5.527728, 46.08288], [2.763039, 2.763255, 29.993091], [2.762998, 2.762876, 38.038751], [2.761193, 2.764162, 46.081661], [0.001307, 0.001819, 23.953931], [0.000168, 0.001062, 32.006159], [-0.000107, 0.001353, 40.050089], [2.763266, 2.763864, 23.955188], [2.762168, 2.763061, 32.006159], [2.762, 2.763373, 40.049954], [2.760753, 2.759238, 0.001495], [0.000686, 0.001467, 27.980726], [0.000168, 0.001062, 36.027887], [-0.000577, 0.002366, 44.071625], [2.762735, 2.763474, 27.981167], [2.762168, 2.763061, 36.027887], [2.761486, 2.764201, 44.071374], [2.763026, 0.00175, 25.966216], [2.762145, 0.001059, 34.017023], [2.761643, 0.001705, 42.060598], [0.001014, 2.763677, 25.963144], [0.000191, 2.763058, 34.017023], [-0.000237, 2.763799, 42.060842], [2.763182, 0.001736, 21.971232], [2.762387, 0.001266, 29.993252], [2.762191, 0.001065, 38.038751], [2.76152, 0.001695, 46.081639], [0.000482, 2.76327, 29.992993], [0.000145, 2.763064, 38.038751], [5.52285, 2.764244, 46.086378]]}}, "run_times": ["r²SCAN relaxation of a strained layer in the DFT code, 4 runs (20 atoms): 23 to 119 s each on 16 vCPUs (AMD EPYC, Intel Xeon).", "r²SCAN bands and permittivity of a strained layer in the DFT code, 2 runs (20 atoms): 101 to 124 s each on 16 vCPUs (Intel Xeon).", "r²SCAN, HSE06, dielectric-dependent hybrid and spin–orbit levels of a strained layer in the DFT code, 2 runs (20 atoms): 136 to 190 s each on 16 vCPUs (AMD EPYC, Intel Xeon).", "r²SCAN relaxation of the superlattice (120 atoms): 161 s on 16 vCPUs (AMD EPYC)."]}